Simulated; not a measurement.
{"formula": "AcPt2Pb", "space_group": "Pmma", "property": "optical response and colour of a metal", "method": {"name": "r²SCAN", "program": "dft", "known_error": "In our tests on 21 metals, its reflectance near 633 nm missed the measured one by 4 percentage points in the median, but by 19 to 28 in copper, TiN and AuAl₂, and in an earlier test by 38 in VN."}, "notes": ["The spectrum is that of independent particles, without local fields or spin–orbit coupling. The free electrons' damping isn't calculated, but taken as 0.1 eV. The transitions between bands are smeared by 0.1 eV, and their lifetimes, which would smooth peaks and dips, are left out.", "A reflectance is a flat surface's at normal incidence, and the colour is that of its mirror reflection in daylight. They and ε are means over polarisations. The film is free-standing and has that mean ε, and the sunlight is AM1.5G. The sphere is far smaller than the wavelength, and a value for a range is a mean over photon energy. The dip is the lowest clear local minimum from 390 to 750 nm, and its place is only rough.", "The lowest plasmon is taken as the first energy at which ε₁ rises through zero with an ε₂ under 2, or under 5 if that zero is sharp. The strongest peak of energy loss can lie far higher. Over 8 eV ε₁ often grazes zero, so the plasmon can be many eV wide, and another zero could have counted. Its energy hasn't been tested against measurement."], "structure": {"cell": {"a": 5.951, "b": 4.325, "c": 7.661}, "sites": [["Ac", "2e", 0.25, 0, 0.2419], ["Pt", "2b", 0, 0.5, 0], ["Pt", "2e", 0.25, 0, 0.8454], ["Pb", "2f", 0.25, 0.5, 0.6274]], "relaxed_in": "r²SCAN", "starting_structure": "a calculated one from the Alexandria database"}, "values": {"unscreened_plasma_energy_of_free_electrons_eV": 3.99, "least_unscreened_plasma_energy_over_polarisations_eV": 2.6, "polarisation_of_plasmon_and_onset": "along b", "lowest_plasmon_eV": 12.25, "interband_onset_eV": null, "reflectance_percent": {"450 nm": 48, "550 nm": 52, "633 nm": 59, "650 nm": 59}, "permittivity_at_633_nm": {"ε1": -3.4, "ε2": 21}, "dip_in_reflectance": {"wavelength_nm": 390, "reflectance_percent": 44}, "interband_ε2": {"0.5 eV": 56, "0.75 eV": 42, "1 eV": 28, "1.25 eV": 22, "1.5 eV": 22, "2 eV": 20, "3 eV": 12, "5 eV": 7.9}, "plasmonic_quality_−ε1/ε2_at_633_nm": 0.16, "colour_CIELAB": {"L*": 78, "a*": 4, "b*": 6, "C*": 7}, "sunlight_absorbed_by_an_opaque_piece_percent": 43, "daylight_through_a_10_nm_film_percent": 27, "width_of_hyperbolic_range_eV": 0.0, "absorption_of_a_small_sphere_in_water_um2_per_um3": {"400 to 700 nm": 17, "700 to 1350 nm": 5.4}, "mean_interband_ε2_from_800_to_2500_nm": 32}, "ground_state": {"method": "r²SCAN", "program": "dft", "energy_above_hull_meV_per_atom": 0, "magnetic_order": "none"}, "notes_on_the_results": {"notes": ["The free electrons' plasma energy is 3.99 eV (4.2 along a, 4.9 along b and 2.6 along c). The plasmon is given for light polarised along b, where the crystal conducts best. With the transitions between bands, the lowest plasmon lies at 12.25 eV, where that polarisation's ε₁ rises through zero and ε₂, with the free electrons' part, is 0.90.", "For light polarised along b, the ε₂ of the transitions between bands is already over 1 at 0.3 eV, the lowest energy that is looked at, so no onset is given. A clear window, in which it stays under 1 just above the plasmon, is looked for only where the plasmon lies under 5 eV.", "At 633 nm, by axis, ε is −3.9 + 18i along a, −9.7 + 20i along b and 3.5 + 25i along c. Depending on the polarisation, it reflects 56% along a, 65% along b and 55% along c, a contrast of 9 points by the unrounded values.", "The absorption of a small sphere of it in water has no strong, clear peak between 0.5 and 5 eV, but rises to 61 μm² per μm³ by 5 eV. The sphere's plasmon needs ε₁ near −3.5 and a small ε₂.", "From 0.80 eV to 3.43 eV, ε₁ is negative for one polarisation and positive for another, and that is the widest of several such stretches. But to count as hyperbolic it has to be larger in size than ε₂ in both, and no such range is 0.05 eV wide. Within that stretch it comes nearest at 1.24 eV, where ε is −8.4 + 18i along a, −8.8 + 28i along b and 9.8 + 22i along c."]}, "run_times": {"this_property": ["r²SCAN single point with independent-particle optics (8 atoms, 280 k-points, 99 empty bands, k·p interpolation between the k-points): 27 min on 4 vCPUs (AMD EPYC)."]}}